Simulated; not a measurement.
{"formula": "Ba3S4I2", "space_group": "C2/c", "property": "electronic permittivity and Born charges", "method": {"name": "HSE06 perturbation theory, with the ions held, on the structure from r²SCAN+rVV10", "program": "dft", "known_error": "In our tests of HSE06 on 19 crystals without moments, the electronic permittivity was typically 2% from the measured one, and at worst 35% too low."}, "notes": ["The indices and the reflectance, at normal incidence, hold well below the gap and above the vibrations, and the polarisability is by Clausius and Mossotti's relation. A single permittivity is a mean over directions, and the single index and the reflectance follow from the mean electronic permittivity. The principal indices are listed lowest first, and the birefringence is their spread.", "Tensors have x along a and y in the plane of a and b, and a Born tensor is that of the atom at its site's listed position, with a row for each direction of the field. An element's sites are numbered in the structure's order.", "The structure's stability wasn't tested in HSE06.", "The values leave out spin–orbit coupling.", "The remaining notes are on the crystal's structure and ground state.", "The gap in r²SCAN+rVV10 is typically 20 to 30% too narrow, by our tests."], "caution": "Some of these results are doubtful; see the notes after them.", "structure": {"cell": {"a": 14.568, "b": 10.126, "c": 8.216, "beta": 101.91}, "sites": [["Ba", "4e", 0, 0.1776, 0.25], ["Ba", "8f", 0.1725, 0.4114, 0.7408], ["S", "8f", 0.0335, 0.4078, 0.9959], ["S", "8f", 0.2014, 0.2901, 0.4001], ["I", "8f", 0.1328, 0.0983, 0.9239]], "relaxed_in": "r²SCAN+rVV10", "starting_structure": "a calculated one from the Open Quantum Materials Database"}, "values": {"electronic_permittivity": 4.3, "refractive_index": 2.07, "principal_refractive_indices": [2.015, 2.096, 2.109], "birefringence": 0.093, "reflectance_below_the_gap": 0.122, "electronic_polarisability_Å3_per_formula_unit": 37.1, "electronic_permittivity_tensor": [[4.25, 0, 0.16], [0, 4.45, 0], [0.16, 0, 4.2]], "born_charges_e": [{"site": "Ba1", "mean": 2.7, "tensor": [[2.83, 0, 0.15], [0, 2.73, 0], [0.31, 0, 2.53]]}, {"site": "Ba2", "mean": 2.63, "tensor": [[2.76, -0.19, -0.07], [-0.36, 2.44, 0.18], [-0.11, 0.17, 2.7]]}, {"site": "S1", "mean": -1.31, "tensor": [[-1.48, -0.29, -0.16], [-0.27, -0.94, 0.19], [-0.13, 0.12, -1.5]]}, {"site": "S2", "mean": -1.33, "tensor": [[-1.37, 0.14, 0.14], [0.22, -1.42, -0.29], [0.05, -0.2, -1.21]]}, {"site": "I", "mean": -1.34, "tensor": [[-1.33, -0.03, 0.02], [0, -1.44, -0.17], [0.04, -0.14, -1.26]]}]}, "ground_state": {"method": "r²SCAN+rVV10", "program": "dft", "energy_above_hull_meV_per_atom": 0, "magnetic_order": "none"}, "notes_on_the_results": {"notes": ["Those differ slightly, which adds to the error of any difference between the runs, and can by itself fail a check.", "The field's k-mesh was a little too coarse. So HSE06's response is corrected by two thirds of the change that r²SCAN shows from that mesh to a converged one, since HSE06's electronic permittivity changed by about that share in our tests. Uncorrected, the mean electronic permittivity is 4.24."]}, "run_times": {"this_property": ["HSE06 single point (18 atoms, 9 k-points): 20 s on 16 vCPUs (AMD EPYC).", "HSE06 DFPT permittivity and Born charges with their ground state (18 atoms, 9 k-points): 15 min on 32 vCPUs (AMD EPYC).", "r²SCAN DFPT permittivity and Born charges with their ground state (18 atoms, 9 k-points): 81 s on 16 vCPUs (AMD EPYC).", "r²SCAN DFPT permittivity and Born charges with their ground state (18 atoms, 30 k-points, further k-points of its own for the field's response): 23 s on 16 vCPUs (AMD EPYC).", "Together these used 8.6 vCPU-hours."]}}